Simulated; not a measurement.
{"property": "how strain changes a hop's barrier", "host": "α-Al2O3", "formula": "Al2O3", "defect": "an interstitial Pd", "symbol": "Pd_i", "method": "Plane-wave PAW DFT, in a supercell of 190 sites with one k-point away from Γ, Gaussian smearing of 0.01 eV and no symmetry, at 0 K and without vibrations, dispersion or spin–orbit coupling. The starts are the lowest form and the highest saddle of the lowest path for long-range travel that a search with elastic bands had found in r²SCAN, without strain and with an older build. r²SCAN relaxed the atoms to 0.005 eV/Å without strain, and to 0.01 at each strain of the series. The saddle, to twice those forces, came from a minimum-mode search that tested its curvature and order once but not its ends, and was mostly followed by relaxations across that mode and our own Newton steps along it. HSE06 and PBEsol each moved the atoms again, without strain. Each method has its own lattice and elastic constants, and its cutoff's middle is 570 eV in r²SCAN, 510 eV in HSE06 and 510 eV in PBEsol. Each relaxed cell was searched for lower electronic states, with an open shell's net spin held. A strained one starts from the unstrained structure and magnetic order, so another form may come lower under strain. Dipoles come from the stress less the perfect supercell's, averaged over the defect's own symmetry. Charged formation energies have Kumagai and Oba's correction, with r²SCAN's static permittivity and its slope in the strain. Their dipoles take the band edge's own slope, in place of the program's estimated offset. A barrier is a plain difference of energies.", "known_error": "This kind missed its check against measurements. The main methods missed five measured migration volumes, all small, by 93% of their mean size on average. Only one was in a host with a gap, germanium, where r²SCAN has the right sign but over twice the size. No saddle's anisotropy was checked. A migration volume can depend on the supercell's size, mostly in oxides and Ge. In r²SCAN a larger supercell changed 13 of 77 migration volumes by over 10% and 0.5 Å³, with a median of 19% among those. Ten of them were among the 32 in oxides, and two among the five in Ge.", "definitions": "Strain and stress are positive in tension. The conventional cell's a lies along x and its b in the plane of x and y, and tensors are listed as xx, yy, zz, yz, xz and xy. The elastic dipole is minus the formation energy's slope in the strain, with the atoms' chemical potentials fixed. The relaxation volume is that energy's slope in the pressure, where 1 Å³ is 6.24 meV/GPa. It's the crystal's change of volume at a fixed number of sites. An atom's listed neighbours are only its nearest, and may leave out bonds that are over about a tenth longer. A charged defect's values depend on where its electrons go, and have the Fermi level tied to the valence band's top unless they name the conduction band. Where a strain splits either edge, dipoles and slopes take its mean. The barrier is the saddle's energy over the lowest form's, which needn't lie beside it, and leaves out the defect's formation. The migration dipole is the saddle's less the mean over the lowest form's orientations, and a positive migration volume means that pressure raises the barrier. Under biaxial strain the crystal is a film on the named plane with a free face, and under uniaxial stress a bar along the named direction with free sides, both by linear elasticity. Slopes are for the printed orientation under each equivalent plane or direction. The series takes at each sign the one that lowers the energy most, as if the defect could turn, and does so for the form and the saddle separately, so it gives the easiest copy of this hop, which needn't be enough for long-range travel. The barrier's slopes hold only while a strain splits the lowest form's orientations by less than kT.", "notes": ["By the search, a change of spin on the way could lower the barrier.", "This charge needn't be the stable one at a given Fermi level.", "All the methods share a supercell and k-point that needn't have the host's symmetry. Where an unpaired electron has nearly equal orbitals to choose from, that can pick one or turn the dipole."], "host_crystal": {"space_group": "R-3c", "a_b_c_Å": {"r²SCAN": [4.759, 4.759, 12.996], "HSE06": [4.753, 4.753, 12.98], "PBEsol": [4.774, 4.774, 13.014]}, "volume_per_atom_Å3": {"r²SCAN": 8.5, "HSE06": 8.46, "PBEsol": 8.56}, "bulk_modulus_GPa": {"r²SCAN": 255, "HSE06": 258, "PBEsol": 242}, "elastic_constants_in_r²SCAN_GPa": {"C11": 499, "C12": 162, "C13": 119, "C14": 22, "C24": -22, "C33": 503, "C44": 150, "C56": 22, "C66": 168}, "band_gap_eV": {"r²SCAN": 7.15, "HSE06": 8.17, "PBEsol": 6.04}, "gap_under_pressure_meV_per_GPa": {"r²SCAN": 49.6, "HSE06": 51.3, "PBEsol": 49.4}}, "lowest_form": {"charge": 2, "net_spin_μB": 2, "structure_in_r²SCAN": {"point_group_within_0.04_Å": "-3", "in_words": "One Pd lies between the sites, with 6 O at 2.09 Å and 2 Al at 2.29 Å. The host's other largest moves are Al by 0.36 Å and Al by 0.36 Å. The largest moments, in μB, are 1.16 on Pd, 0.12 on O, 0.12 on O and 0.12 on O.", "nearest_atoms_Å": ["Pd 0.00 0.00 0.00", "O -0.91 1.48 1.17", "O 0.82 1.53 -1.17", "O -1.73 -0.05 -1.17", "O -0.82 -1.53 1.17", "O 1.73 0.05 1.17", "O 0.91 -1.48 -1.17", "Al 0.00 0.00 2.29", "Al 0.00 0.00 -2.29"]}, "Bader_charges_and_volumes_in_r²SCAN": "Pd +0.72 e and 11.3 Å³; the perfect host's Al +2.60 e and 3.1 Å³; the perfect host's O -1.73 e and 12.1 Å³", "elastic_dipole_eV": {"r²SCAN": [19.6, 19.6, 46.1, 0.0, 0.0, 0.0], "HSE06": [18.8, 18.8, 45.8, 0.0, 0.0, 0.0], "PBEsol": [18.1, 18.1, 44.2, 0.0, 0.0, 0.0]}, "relaxation_volume_Å3": {"r²SCAN": 18.2, "HSE06": 17.7, "PBEsol": 18.2}, "relaxation_volume_with_the_Fermi_level_at_the_conduction_band_Å3": {"r²SCAN": 34.1, "HSE06": 34.1, "PBEsol": 34.0}}, "saddle": {"charge": 2, "net_spin_μB": 2, "structure_in_r²SCAN": {"point_group_within_0.04_Å": "1", "in_words": "One Pd lies between the sites, with 2 O at 1.90 to 1.96 Å, 2 O at 2.13 to 2.27 Å, 1 Al at 2.29 Å and 3 Al at 2.52 to 2.66 Å. One O has 2 Al at 1.83 to 1.93 Å, 1 Pd at 1.90 Å and 1 Al at 2.10 Å, and lies 0.62 Å from a site of O, which in the perfect crystal has 4 neighbours at a mean 1.91 Å. One Al lies between the sites, with 4 O at 1.77 to 1.93 Å, 1 O at 2.12 Å and 1 Al at 2.50 Å. A site of Al, which in the perfect crystal has 6 neighbours at a mean 1.91 Å, is empty, with 5 O at 1.91 to 2.10 Å and 1 O at 2.46 Å from its middle. The host's other largest moves are Al by 0.39 Å and O by 0.34 Å. The largest moments, in μB, are 1.09 on Pd, 0.29 on O, 0.12 on O and 0.10 on O.", "nearest_atoms_Å": ["Al -0.87 -0.21 1.74", "O 0.87 -0.52 -1.60", "Pd 0.82 0.86 -0.30", "O -2.50 -0.21 1.05", "O 0.12 -1.54 1.04", "O -0.14 1.38 1.33", "Al 1.59 -1.68 -0.38", "O -1.51 -1.46 3.05", "Al -0.84 -0.20 -2.44", "O -1.47 1.22 -1.26", "Al 1.72 1.24 -2.37", "O -1.55 -1.46 -1.29", "O -1.68 1.17 3.14", "O 0.76 2.82 -1.15", "O 2.30 -0.23 1.03", "Al -0.81 -0.13 4.24", "Al 1.65 1.30 2.04", "Al -0.97 2.72 -0.38"]}, "Bader_charges_and_volumes_in_r²SCAN": "Pd +0.69 e and 12.5 Å³; O -1.35 e and 10.3 Å³; Al +2.58 e and 3.1 Å³", "elastic_dipole_eV": {"r²SCAN": [18.2, 29.4, 57.5, 2.8, -2.7, -5.0], "HSE06": [17.7, 28.7, 58.2, 3.9, -3.5, -5.6], "PBEsol": [16.9, 27.2, 53.8, 1.1, -1.5, -4.1]}, "relaxation_volume_Å3": {"r²SCAN": 22.4, "HSE06": 22.2, "PBEsol": 22.1}, "relaxation_volume_with_the_Fermi_level_at_the_conduction_band_Å3": {"r²SCAN": 38.3, "HSE06": 38.6, "PBEsol": 37.9}}, "hop": {"largest_moves_between_its_ends": "Pd by (-2.3, -1.3, -0.1) Å", "barrier_eV": {"r²SCAN": 3.0, "HSE06": 3.05, "PBEsol": 2.76}, "migration_dipole_eV": {"r²SCAN": [-1.3, 9.9, 11.5, 2.8, -2.7, -5.0], "HSE06": [-1.1, 10.0, 12.5, 3.9, -3.5, -5.6], "PBEsol": [-1.1, 9.1, 9.7, 1.1, -1.5, -4.1]}, "migration_volume_Å3": {"r²SCAN": 4.3, "HSE06": 4.6, "PBEsol": 4.0}, "slopes_of_the_barrier": {"meV_per_%_of_biaxial_strain": {"(0 0 1)": {"r²SCAN": -32, "HSE06": -30, "PBEsol": -31}}, "meV_per_%_of_strain_under_uniaxial_stress": {"[1 0 0]": {"r²SCAN": 66, "HSE06": 69, "PBEsol": 57}, "[0 1 0]": {"r²SCAN": -102, "HSE06": -108, "PBEsol": -90}, "[1 1 0]": {"r²SCAN": 2, "HSE06": 8, "PBEsol": -1}}}, "classical_rates_with_an_assumed_prefactor_of_1e13_per_s": {"at_400_°C": {"log10_of_hops_per_s": {"r²SCAN": -9.5, "HSE06": -9.8, "PBEsol": -7.6}, "factor_at_1_GPa_of_pressure": {"r²SCAN": 0.63, "HSE06": 0.61, "PBEsol": 0.65}, "range_of_the_methods_in_decades": 2.2}, "at_1000_°C": {"log10_of_hops_per_s": {"r²SCAN": 1.1, "HSE06": 0.9, "PBEsol": 2.1}, "factor_at_1_GPa_of_pressure": {"r²SCAN": 0.78, "HSE06": 0.77, "PBEsol": 0.8}, "range_of_the_methods_in_decades": 1.2}}}, "agreement_of_the_methods": "Each of the defect's volumes and slopes has 3 methods. Of the 8 that aren't close to zero, they agree on every sign, and their range is a median 6% of the largest size.", "series_in_r²SCAN": {"hydrostatic_pressure": {"volume_change_%": [-1.5, 0.0, 1.5], "pressure_GPa": [3.96, 0.0, -3.71], "lowest_form": {"mean_distance_from_Pd_to_its_6_nearest_O_Å": [2.086, 2.093, 2.101]}, "saddle": {"mean_distance_from_Pd_to_its_3_nearest_O_Å": [1.995, 1.998, 2.002]}, "barrier_eV": [3.104, 3.004, 2.897]}, "biaxial_strain_on_(0 0 1)": {"strain_%": [-2.0, -1.0, 0.0, 1.0, 2.0], "stress_GPa": [-12.97, -6.27, 0.0, 5.85, 11.31], "volume_change_per_unit_strain": 1.53, "lowest_form": {"mean_distance_from_Pd_to_its_6_nearest_O_Å": [2.076, 2.085, 2.093, 2.102, 2.111]}, "saddle": {"mean_distance_from_Pd_to_its_3_nearest_O_Å": [1.988, 1.992, 1.998, 2.005, 2.012]}, "barrier_eV": [3.038, 3.028, 3.004, 2.964, 2.905]}, "uniaxial_stress_along_[1 0 0]_unless_another_is_named": {"strain_%": [-1.0, 0.0, 1.0], "stress_GPa": [-4.31, 0.0, 4.23], "volume_change_per_unit_strain": 0.54, "lowest_form": {"mean_distance_from_Pd_to_its_6_nearest_O_Å": [2.09, 2.093, 2.096]}, "saddle": {"direction": ["[1 0 0]", null, "[0 1 0]"], "mean_distance_from_Pd_to_its_3_nearest_O_Å": [1.998, 1.998, 1.999]}, "barrier_eV": [2.933, 3.004, 2.894]}}, "run_times": ["r²SCAN relaxation and search for lower states of the perfect supercell, in the DFT code (190 atoms): 118 s on 8 vCPUs (AMD EPYC).", "r²SCAN relaxation and search for lower states, in the DFT code (191 atoms): 661 s on 8 vCPUs (Intel Xeon).", "r²SCAN relaxations and searches for lower states under strain of the perfect supercell, in the DFT code, 4 runs (190 atoms): 194 to 291 s each on 8 vCPUs (AMD EPYC).", "r²SCAN relaxations and searches for lower states under strain, in the DFT code (191 atoms): 1,406 s on 8 vCPUs (AMD EPYC).", "r²SCAN saddle search and search for lower states, in the DFT code (191 atoms): 2,205 s on 8 vCPUs (AMD EPYC).", "r²SCAN saddle searches and searches for lower states under strain, in the DFT code (191 atoms): 4,958 s on 8 vCPUs (AMD EPYC).", "HSE06 relaxation and search for lower states of the perfect supercell, in the DFT code (190 atoms): 35 s on one H200.", "HSE06 relaxation and search for lower states, in the DFT code (191 atoms): 27 s on one H100.", "HSE06 saddle search and search for lower states, in the DFT code (191 atoms): 43 s on one H100.", "PBEsol relaxation and search for lower states of the perfect supercell, in the DFT code (190 atoms): 55 s on 8 vCPUs (AMD EPYC).", "PBEsol relaxation and search for lower states, in the DFT code (191 atoms): 380 s on 8 vCPUs (Intel Xeon).", "PBEsol saddle search and search for lower states, in the DFT code (191 atoms): 155 s on 8 vCPUs (AMD EPYC)."]}